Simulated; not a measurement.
{"formula": "Sr2Pt3InSi4", "space_group": "P-4m2", "property": "electric field gradients and quadrupole couplings", "method": {"name": "r²SCAN", "program": "dft", "known_error": "These runs use's own PAW data, which differ from the ground state's."}, "notes": ["The gradients are for atoms at rest. Vzz is the tensor's principal value of largest size. A coupling is the size of eQVzz/h, for the isotope's tabulated quadrupole moment Q (Stone, IAEA, INDC(NDS)-0833, 2021). A site's number counts its element's sites in the structure's order.", "Spin–orbit coupling is left out, which can move the gradients at and beside Pt and In. In our tests it moved some heavy elements' by next to nothing, and Bi's in Bi₂Se₃ by over half."], "caution": "Some of these results are doubtful; see the notes after them.", "values": {"sites": {"Sr": {"Vzz_1e21_V_per_m2": 2.71, "asymmetry": 0.66, "isotope": "87Sr", "quadrupole_coupling_size_MHz": 20.0, "highest_NQR_line_MHz": 3.21}, "Pt1": {"Vzz_1e21_V_per_m2": -8.75, "asymmetry": 0.0, "Vzz_axis": "along c"}, "Pt2": {"Vzz_1e21_V_per_m2": -3.84, "asymmetry": 0.23, "Vzz_axis": "along c (towards a neighbouring Si)"}, "In": {"Vzz_1e21_V_per_m2": -8.58, "asymmetry": 0.0, "isotope": "115In", "quadrupole_coupling_size_MHz": 160, "highest_NQR_line_MHz": 26.7}, "Si1": {"Vzz_1e21_V_per_m2": -2.49, "asymmetry": 0.0}, "Si2": {"Vzz_1e21_V_per_m2": -2.01, "asymmetry": 0.0}, "Si3": {"Vzz_1e21_V_per_m2": 0.3, "asymmetry": 0.28}}}, "structure": {"cell": {"a": 4.303, "c": 10.362}, "sites": [["Sr", "2g", 0, 0.5, 0.259], ["Pt", "1a", 0, 0, 0], ["Pt", "2g", 0, 0.5, 0.6144], ["In", "1b", 0.5, 0.5, 0], ["Si", "1c", 0.5, 0.5, 0.5], ["Si", "1d", 0, 0, 0.5], ["Si", "2g", 0, 0.5, 0.8493]], "relaxed_in": "r²SCAN", "starting_structure": "a calculated one from the Alexandria database"}, "ground_state": {"method": "r²SCAN", "program": "dft", "energy_above_hull_meV_per_atom": 36, "magnetic_order": "none"}, "notes_on_the_results": {"notes": ["At Pt2, a coarser mesh of k-points changes the gradient by 6%.", "By Löwdin's projections in the DFT code, Pt1's d orbitals hold 9.05 electrons, and dxy + dx²−y² − (dxz + dyz)/2 − dz² is +0.04, with z along the axis of Vzz; Pt2's d orbitals hold 8.93 electrons, and dxy + dx²−y² − (dxz + dyz)/2 − dz² is −0.05, with z along the axis of Vzz. These counts move charge from anions to cations, so they compare only between sites with like neighbours, and to about 0.03 electron. A positive imbalance makes Vzz more positive, but uneven p orbitals, which aren't counted, often outweigh it.", "The gradient at Pt1 and Pt2 is what is left of large parts that cancel.", "At Sr, In, Si1, Si2 and Si3, a coarser mesh of k-points may change the gradient by up to a quarter, or by 0.04 × 10²¹ V/m² where it is small.", "We haven't compared a gradient at Pt1 and Pt2 with measurement, so the known error doesn't cover it."]}, "run_times": {"this_property": ["r²SCAN single point with electric field gradients (10 atoms, 2,048 k-points): 66 s on 4 vCPUs (Intel Xeon).", "r²SCAN single point with electric field gradients on a coarser k-mesh as a check (10 atoms, 968 k-points): 45 s on 4 vCPUs (Intel Xeon).", "r²SCAN single point (10 atoms, 486 k-points): 33 s on 4 vCPUs (AMD EPYC).", "Together these used 9.6 vCPU-minutes."]}}